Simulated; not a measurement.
{"material": "amorphous Ni₆₉La₂₅P₆", "nominal_atomic_percent": {"La": 25.0, "Ni": 69.0, "P": 6.0}, "how_its_cells_were_made": "The learned potential PET-MAD-S 1.6 cooled 6 melts of about 100 atoms (starting temperature 1600 to 2000 K) at 17 to 23 K/ps, with its pressure corrected to DFT's, to 45% of their starting temperature, and then to 300 K in a few ps. VASP, in r²SCAN at one k-point, without spin, then relaxed each glass's atoms and volume at 0 K. So fast a quench leaves more disorder than a real glass has, and the composition may really crystallise or unmix.", "cell": "Number 2 of 6. One cell's values scatter about the glass's.", "atoms_in_the_cell": {"La": 26, "Ni": 71, "P": 6}, "structure": {"method": "A learned potential's quench, relaxed in r²SCAN by VASP.", "cubic_cell_side_angstrom": 11.948, "positions_angstrom": {"La": [[5.4, 4.63, 4.21], [10.22, 6.96, 11.04], [3.73, 1.48, 5.24], [10.14, 7.69, 5.14], [1.23, 7.2, 1.96], [2.9, 5.42, 8.83], [1.67, 9.83, 8.3], [3.82, 11.3, 10.74], [3.29, 9.8, 3.58], [8.55, 2.11, 0.18], [0.17, 11.21, 5.51], [11.7, 3.75, 0.86], [6.68, 9.64, 4.28], [4.05, 7.53, 6.34], [6.67, 9.02, 11.03], [7.47, 6.84, 2.1], [7.91, 3.81, 9.04], [9.44, 11.46, 9.49], [2.5, 2.67, 11.46], [11.65, 4.27, 4.43], [11.3, 5.06, 7.93], [11.51, 10.26, 1.97], [7.44, 8.77, 7.45], [7.16, 1.04, 6.47], [8.66, 0.21, 3.09], [5.37, 4.47, 0.54]], "Ni": [[10.49, 9.83, 7.34], [11.42, 1.29, 2.66], [9.37, 3.21, 6.45], [8.83, 4.65, 0.29], [2.47, 4.65, 2.0], [5.28, 8.34, 1.61], [5.33, 3.45, 7.52], [10.61, 0.35, 0.45], [11.74, 0.29, 8.39], [8.76, 5.01, 4.59], [6.33, 2.29, 2.92], [0.74, 2.8, 8.87], [2.02, 10.54, 0.93], [9.86, 7.57, 8.18], [5.08, 7.32, 3.76], [4.86, 6.92, 11.44], [10.5, 9.85, 11.52], [10.31, 1.79, 4.73], [5.99, 5.81, 7.32], [4.53, 10.48, 1.29], [10.21, 2.17, 8.62], [7.07, 6.77, 5.29], [5.65, 5.25, 9.64], [3.72, 4.63, 6.31], [3.9, 6.53, 1.76], [0.74, 4.85, 10.51], [0.89, 7.13, 9.81], [8.53, 11.09, 0.25], [3.26, 2.33, 8.43], [3.88, 2.84, 2.54], [2.38, 6.3, 11.63], [6.07, 11.09, 8.35], [4.41, 9.47, 8.44], [0.42, 11.2, 10.87], [9.81, 3.06, 2.77], [1.68, 3.47, 6.59], [5.52, 11.92, 2.93], [1.67, 1.14, 7.15], [9.88, 5.47, 2.4], [3.27, 8.55, 0.42], [8.66, 5.84, 6.88], [3.69, 11.94, 7.81], [7.79, 4.14, 2.42], [1.54, 5.85, 5.97], [3.24, 0.54, 1.75], [1.15, 8.97, 11.26], [1.47, 0.05, 3.11], [6.89, 10.05, 1.77], [3.2, 8.16, 10.05], [7.27, 6.07, 11.18], [9.0, 9.07, 1.35], [1.84, 0.65, 9.47], [1.63, 2.42, 2.59], [2.46, 3.99, 4.31], [5.31, 7.46, 9.09], [6.38, 0.01, 0.61], [10.56, 3.66, 10.4], [11.67, 1.51, 10.6], [9.87, 0.53, 6.74], [6.93, 11.94, 10.31], [0.97, 0.79, 0.76], [11.57, 2.21, 6.73], [2.8, 6.41, 3.97], [11.37, 9.04, 9.44], [0.22, 7.78, 7.29], [8.08, 2.76, 4.41], [5.66, 1.84, 11.16], [7.68, 6.64, 8.94], [7.18, 4.1, 6.2], [0.92, 1.75, 4.76], [5.55, 1.34, 8.84]], "P": [[10.33, 7.55, 2.16], [9.17, 10.6, 5.67], [4.85, 3.24, 9.68], [5.07, 1.55, 1.29], [1.25, 7.95, 5.22], [4.82, 10.57, 6.49]]}}, "density": {"method": "The volume that VASP's r²SCAN gave after the learned potential's quench.", "known_error": "Against 31 measured amorphous metals it was 3% high on average, and its root-mean-square error in a change was 9%.", "g_per_cm3": 7.75}, "resistivity": {"method": "Calculated by the Kubo–Greenwood formula, in r²SCAN without spin, by our plane-wave PAW DFT code, at 500 eV on a shifted 3×3×3 mesh. The formula's delta function is broadened to a half-width of 0.1 eV at 1/e of its height. The conductivity is averaged over the axes. The structure is VASP's relaxed one, with no thermal motion, so the temperature enters only by the Fermi function. Spin–orbit coupling, localisation beyond the cell, and a real sample's impurities, voids and surfaces are left out.", "known_error": "It narrowly missed our bar on 93 measured amorphous metals with under 40% of Mn, Fe and Co. It was about 10% low on average, and the root-mean-square error of the logarithm was 26% (32% among films), against 53% for one constant. By a split made afterwards, the 71 that are based on transition metals give 21% against 28%, with 83% of clearly different pairs in the right order, where our bar is 85%. All ten that measure over 300 µΩ cm came out at 0.4 to 0.7 of that. Only one of the 93 held nitrogen, and none was a boride or phosphide of an early transition metal.", "cautions": ["Some of these results are doubtful; see the notes after them."], "at_300_k_microohm_cm": 245.0, "at_other_broadenings_microohm_cm": {"0.05 eV": 267.0, "0.2 eV": 230.0, "0.4 eV": 207.0}, "notes_on_the_results": {"cautions": ["In this cell, the program found no broadening at which the conductivity is level at 300 K.", "The ten checked alloys that were calculated at over 200 µΩ cm came out at 0.5 to 1.4 of their measured values, and mostly too low."]}}, "density_of_states": {"method": "Our sums over the same levels, in r²SCAN without spin, by our plane-wave PAW DFT code, each broadened by exp(−x²/s²) with s = 0.15 eV, and counting both spins.", "known_error": "It wasn't checked against measurements. A measured Sommerfeld coefficient is larger than the bare one, by the electrons' coupling to vibrations and spins.", "at_the_fermi_level_per_ev_and_atom": 0.71}, "run_times": ["r²SCAN ground state and Kubo–Greenwood sums in our DFT code (103 atoms): 489 s on 16 vCPUs (AMD EPYC)."]}